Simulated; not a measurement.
{"formula": "CaCu3O(PO4)3", "space_group": "P2_1/m", "property": "electric field gradients and quadrupole couplings", "method": {"name": "r²SCAN", "program": "dft", "known_error": "In our tests on 74 crystals, none a known magnet or with a U, 83 quadrupole couplings lay typically 10% from the measured ones, but small ones can be far off, and in four salts with nearly degenerate d orbitals Fe's Mössbauer splittings were mostly 1.6 to 3 times too large."}, "notes": ["The gradients are for atoms at rest. Vzz is the tensor's principal value of largest size. A coupling is the size of eQVzz/h, for the isotope's tabulated quadrupole moment Q (Stone, IAEA, INDC(NDS)-0833, 2021). A site's number counts its element's sites in the structure's order.", "The gradients are those of the magnetic state, whose order, uneven filling of the orbitals or slight distortion can give a site a gradient or an asymmetry that the structure's symmetry forbids. Where it makes a site's atoms differ, the largest is given. An NQR line leaves out the hyperfine field of that order, which would split it.", "The remaining notes are on the crystal's structure and ground state.", "r²SCAN can choose the wrong magnetic order, or give one to a crystal that really has none."], "caution": "Some of these results are doubtful; see the notes after them.", "structure": {"cell": {"a": 7.534, "b": 6.098, "c": 10.027, "beta": 101.3}, "sites": [["Ca", "2e", 0.345, 0.25, 0.8086], ["Cu", "2a", 0, 0, 0], ["Cu", "2e", 0.2992, 0.25, 0.2462], ["Cu", "2e", 0.7602, 0.25, 0.4281], ["P", "2e", 0.2283, 0.25, 0.491], ["P", "2e", 0.7065, 0.25, 0.1135], ["P", "2e", 0.762, 0.25, 0.7438], ["O", "2e", 0.0686, 0.25, 0.375], ["O", "2e", 0.1505, 0.25, 0.0834], ["O", "2e", 0.4037, 0.25, 0.4311], ["O", "2e", 0.5372, 0.25, 0.007], ["O", "2e", 0.636, 0.25, 0.25], ["O", "2e", 0.8477, 0.25, 0.6176], ["O", "2e", 0.9165, 0.25, 0.8739], ["O", "4f", 0.1793, 0.5413, 0.8871], ["O", "4f", 0.2368, 0.0563, 0.5935], ["O", "4f", 0.3591, 0.5522, 0.2435]], "relaxed_in": "r²SCAN", "starting_structure": "a calculated one from the Alexandria database"}, "values": {"sites": {"Ca": {"Vzz_1e21_V_per_m2": -3.59, "asymmetry": 0.17, "isotope": "43Ca", "quadrupole_coupling_size_MHz": 3.54, "highest_NQR_line_MHz": 0.756}, "Cu1": {"Vzz_1e21_V_per_m2": 5.87, "asymmetry": 0.74, "Vzz_axis": "towards a neighbouring O", "isotope": "63Cu", "quadrupole_coupling_size_MHz": 31.2, "highest_NQR_line_MHz": 17.0}, "Cu2": {"Vzz_1e21_V_per_m2": -18.7, "asymmetry": 0.63, "Vzz_axis": "at 85° to its shortest bond (to O)", "isotope": "63Cu", "quadrupole_coupling_size_MHz": 99.6, "highest_NQR_line_MHz": 53.0}, "Cu3": {"Vzz_1e21_V_per_m2": -21.3, "asymmetry": 0.09, "Vzz_axis": "at 78° to its shortest bond (to O)", "isotope": "63Cu", "quadrupole_coupling_size_MHz": 113, "highest_NQR_line_MHz": 56.6}, "P1": {"Vzz_1e21_V_per_m2": -3.23, "asymmetry": 0.22}, "P2": {"Vzz_1e21_V_per_m2": -2.78, "asymmetry": 0.91}, "P3": {"Vzz_1e21_V_per_m2": 2.26, "asymmetry": 0.18}, "O1": {"Vzz_1e21_V_per_m2": -7.04, "asymmetry": 0.68, "isotope": "17O", "quadrupole_coupling_size_MHz": 4.36, "highest_NQR_line_MHz": 1.21}, "O2": {"Vzz_1e21_V_per_m2": -15.9, "asymmetry": 0.36, "isotope": "17O", "quadrupole_coupling_size_MHz": 9.87, "highest_NQR_line_MHz": 2.89}, "O3": {"Vzz_1e21_V_per_m2": -11.6, "asymmetry": 0.49, "isotope": "17O", "quadrupole_coupling_size_MHz": 7.19, "highest_NQR_line_MHz": 2.07}, "O4": {"Vzz_1e21_V_per_m2": 6.92, "asymmetry": 0.89, "isotope": "17O", "quadrupole_coupling_size_MHz": 4.29, "highest_NQR_line_MHz": 1.15}, "O5": {"Vzz_1e21_V_per_m2": 11.4, "asymmetry": 0.89, "isotope": "17O", "quadrupole_coupling_size_MHz": 7.06, "highest_NQR_line_MHz": 1.9}, "O6": {"Vzz_1e21_V_per_m2": 11.9, "asymmetry": 0.54, "isotope": "17O", "quadrupole_coupling_size_MHz": 7.37, "highest_NQR_line_MHz": 2.1}, "O7": {"Vzz_1e21_V_per_m2": -11.2, "asymmetry": 0.47, "isotope": "17O", "quadrupole_coupling_size_MHz": 6.93, "highest_NQR_line_MHz": 2.0}, "O8": {"Vzz_1e21_V_per_m2": -8.93, "asymmetry": 0.93, "isotope": "17O", "quadrupole_coupling_size_MHz": 5.52, "highest_NQR_line_MHz": 1.48}, "O9": {"Vzz_1e21_V_per_m2": 11.4, "asymmetry": 0.72, "isotope": "17O", "quadrupole_coupling_size_MHz": 7.05, "highest_NQR_line_MHz": 1.95}, "O10": {"Vzz_1e21_V_per_m2": -10.1, "asymmetry": 0.9, "isotope": "17O", "quadrupole_coupling_size_MHz": 6.25, "highest_NQR_line_MHz": 1.68}}}, "ground_state": {"method": "r²SCAN", "program": "dft", "energy_above_hull_meV_per_atom": 105, "magnetic_order": "antiferromagnetic"}, "notes_on_the_results": {"notes": ["By Löwdin's projections, Cu1's d orbitals hold 8.98 electrons, and dxy + dx²−y² − (dxz + dyz)/2 − dz² is +0.04, with z along the axis of Vzz; Cu2's d orbitals hold 9.13 electrons, and dxy + dx²−y² − (dxz + dyz)/2 − dz² is −0.69, with z along the axis of Vzz; Cu3's d orbitals hold 9.12 electrons, and dxy + dx²−y² − (dxz + dyz)/2 − dz² is −0.74, with z along the axis of Vzz. These counts move charge from anions to cations, so they compare only between sites with like neighbours, and to about 0.03 electron. A positive imbalance makes Vzz more positive, but uneven p orbitals, which aren't counted, often outweigh it.", "Where the asymmetry is near 1, Vzz's sign and axis say little.", "The remaining notes are on the crystal's structure and ground state.", "Started from a learned potential's guess instead, DFT relaxes the crystal into another form, with space group P2_1/m and 11.40 Å³ per atom, which is 13 meV per atom lower, and which the energy above the hull doesn't count.", "Against the structure on which the magnetic orders were first compared, the lowest one's relaxation shifts atoms by up to 0.07 Å.", "Without a U, the gap in r²SCAN of a compound with moments on an open d shell can be several times too narrow."]}, "run_times": {"this_property": ["r²SCAN single point with electric field gradients, 2 runs (40 atoms, spin-polarised): 2.3 min (120 k-points) and 4.7 min (240 k-points) on 16 vCPUs (AMD EPYC).", "r²SCAN single point (40 atoms, 240 k-points, spin-polarised): 12 min on 16 vCPUs (Intel Xeon).", "Together these used 5.0 vCPU-hours."]}}